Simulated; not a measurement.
{"formula": "BaCa2MgNi", "space_group": "P4/mmm", "property": "magnetic ground state among collinear orders", "method": {"name": "r²SCAN", "program": "dft", "known_error": "On metals of V to Ni other than oxides and halides in our tests, it told rightly whether a magnet has a net moment or is an antiferromagnet in 82 of 96, made strong magnets' net moments 14% too large on average, and gave moments to 13 of 22 that have no magnetic order. Its competing phases and elements may have used any of our builds. Put on one zero, their energies agreed within 0.13 meV per atom in nine of ten, but about one magnetic run in fifty ended in another state."}, "notes": ["The moments are spins alone, and a site's is that within a sphere whose radius is about 0.4 of its atom's shortest bond.", "The polarisation is averaged over about 0.1 eV.", "Moments that are too large can reverse the polarisation's sign, as they do in iron.", "In our tests r²SCAN made most magnetic metals' net moments too large, a few by over half. A weak moment can be several times too large, and even a large one may not be real."], "caution": "Some of these results are doubtful; see the notes after them.", "values": {"magnetic_order": "ferromagnetic", "kind_of_order_is_decided_in_this_method": true, "net_moment_μB_per_formula_unit": 0.74, "magnetisation_T": 0.053, "site_moments_μB": {"Ba": 0.18, "Ni": 0.23}, "spin_polarisation_at_fermi_level_percent": 26, "list_of_orders": [{"order": "parallel spins", "energy_meV_per_magnetic_atom": 0}, {"order": "spins opposed in 1/4 of the Ni–Ni pairs at 5.53 Å", "energy_meV_per_magnetic_atom": 33}, {"order": "no moments", "energy_meV_per_magnetic_atom": 61}]}, "structure": {"cell": {"a": 5.526, "c": 5.343}, "sites": [["Ba", "1a", 0, 0, 0], ["Ca", "2e", 0, 0.5, 0.5], ["Mg", "1c", 0.5, 0.5, 0], ["Ni", "1d", 0.5, 0.5, 0.5]], "relaxed_in": "r²SCAN", "starting_structure": "a calculated one from the Alexandria database"}, "ground_state": {"method": "r²SCAN", "program": "dft", "energy_above_hull_meV_per_atom": 84}, "notes_on_the_results": {"notes": ["By their coarse meshes of k-points, the list's energies can be several meV off.", "This is the lowest state found from eight collinear starts. The list's distances and energies, per Ni, are from rougher runs with fewer k-points, on the structure relaxed from parallel spins. With the full k-points, and relaxed only where that promised a gain, the best other state, which has no moments, lies 61 meV per Ni higher. An order that turns over less often, as with two layers up and two down, or unevenly, as with one spin in four, lies closer to parallel spins, at +33 meV per Ni in the rougher runs, but isn't counted as the best other state."]}}